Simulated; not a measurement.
{"formula": "MnPd2", "space_group": "Pnma", "property": "surface energy and work function", "of": {"face": "(0 1 3)", "termination": "MnPd2, with MnPd2 at 0.13 Å beneath it as cut"}, "method": {"name": "r²SCAN on a slab", "program": "dft", "known_error": "In our r²SCAN tests on four faces of Fe and Ni, work functions were 0.25 to 1.0 eV too low, and Fe's mean surface energy matched measurement; other magnets' are untested."}, "notes": ["The slab was started in the crystal's magnetic order, and no other was tried at the face.", "The surface stress is rough: in our test on one face of a metal, it went from 0.8 to 1.9 N/m with the mesh and the thickness.", "The moments are sizes, for each element's outermost atoms, however deep those lie. Each is within a sphere whose radius is about 0.4 of its atom's shortest bond, so a change in that bond at the face changes the value by that alone.", "The cut breaks 25.2 Mn–Pd (2.68 to 2.81 Å), 17.7 Pd–Pd (2.76 to 2.83 Å) and 2.5 Mn–Mn (2.98 Å) bonds per nm², for the two new faces together.", "The slab is bare and stoichiometric. A learned potential (PET-OMat) chose its cut and starting positions, from which r²SCAN relaxed it. A reconstruction may have been missed, and no other thickness was tried.", "The remaining notes are on the crystal's structure and ground state.", "r²SCAN can give a metal moments that are too large, or that the real one lacks, and can choose the wrong order.", "r²SCAN's large moments on Mn made several metals' volumes over 5% too large in our tests."], "structure": {"cell": {"a": 5.465, "b": 4.004, "c": 8.144}, "sites": [["Mn", "4c", 0.1465, 0.25, 0.0932], ["Pd", "4c", 0.0956, 0.25, 0.7617], ["Pd", "4c", 0.1428, 0.25, 0.4237]], "relaxed_in": "r²SCAN", "starting_structure": "a calculated one from the Materials Project", "slab": {"atoms": 60, "thickness_A": 11.2, "surface_cell": {"a": 5.46, "b": 14.51, "gamma": 90.0}}}, "values": {"surface_energy_J_per_m2": 1.57, "work_function_eV": 4.63, "tensile_surface_stress_averaged_over_directions_N_per_m": 1.5, "outer_atoms_move_out_from_slab_middle_A": {"Pd": -0.03, "Mn": -0.06}, "moment_within_spheres_of_topmost_atoms_μB": {"Mn": 4.27}, "their_moment_within_spheres_in_the_crystal_μB": {"Mn": 4.16}}, "ground_state": {"method": "r²SCAN", "program": "dft", "energy_above_hull_meV_per_atom": 0, "magnetic_order": "antiferromagnetic"}, "run_times": {"this_property": ["The learned potential PET-OMat, first guess at the structure, which DFT may not use (12 atoms): 8 s on 4 vCPUs (Intel Xeon).", "The learned potential PET-OMat, screening and relaxations of candidate slabs, 4 runs (at most 96 atoms): from 39 s (1 face) to 1.9 min (15 faces) on 16 vCPUs, summing to 4.7 min.", "r²SCAN relaxation in a fixed cell, 4 runs (spin-polarised, cell with vacuum): from 80 s (24 atoms, 63 k-points, 4 steps) to 4.2 min (60 atoms, 21 k-points, 4 steps) on 16 vCPUs (AMD EPYC), summing to 8.4 min.", "r²SCAN single point, 5 runs (spin-polarised): from 70 s (12 atoms, 1,176 k-points) to 4.6 min (60 atoms, 40 k-points, cell with vacuum) on 16 vCPUs (AMD EPYC), summing to 12 min.", "r²SCAN single point (12 atoms, 1,160 k-points, spin-polarised): 4.6 min on 4 vCPUs (AMD EPYC 9R45).", "r²SCAN single point (12 atoms, 1,120 k-points, spin-polarised): 5 s on one H100 GPU.", "Together these used 7.0 vCPU-hours and 5 s of an H100.", "These runs were for 4 cuts of its faces together."]}}